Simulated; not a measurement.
{"formula": "La6CoIr2Pt", "space_group": "R3", "property": "plasma frequency and Fermi velocity", "method": {"name": "r²SCAN", "program": "The DFT code and BoltzTraP2 26.3.1", "known_error": "In our tests on 28 metals, its plasma frequencies missed the measured ones by 13% in the median and were mostly too high, most of all in the magnets Fe and FeSn, at 1.7 and 2.6 times the measured."}, "notes": ["BoltzTraP2 interpolated the bands from 980 irreducible k-points. The sums over the Fermi surface are at 300 K, without spin–orbit coupling. The plasma frequency is Drude's, unscreened. All electrons are taken to have one mean free path λ, which isn't calculated. Correlations that make electrons heavier are left out.", "The remaining notes are on the crystal's structure and ground state.", "r²SCAN puts the magnetic metals Cr, Fe and Co too low in energy beside many of their compounds, so one that has been made can seem unstable, most of all where that element is among its competing phases."], "structure": {"cell": {"a": 7.2, "c": 19.799}, "sites": [["La", "9b", 0.0054, 0.66, 0], ["La", "9b", 0.0109, 0.3395, 0.1628], ["Co", "3a", 0, 0, 0.4095], ["Ir", "3a", 0, 0, 0.2474], ["Ir", "3a", 0, 0, 0.7516], ["Pt", "3a", 0, 0, 0.9139]], "relaxed_in": "r²SCAN", "starting_structure": "a calculated one from the Alexandria database"}, "values": {"plasma_frequency_eV": 2.39, "rms_fermi_velocity_1e5_m_per_s": 2.99, "resistivity_times_mean_free_path_1e-16_ohm_m2": 27.9, "lowest_plasma_frequency_eV": 2.33, "highest_plasma_frequency_eV": 2.5, "resistivity_times_mean_free_path_along_best_axis_1e-16_ohm_m2": 26.4, "resistivity_times_mean_free_path_along_worst_axis_1e-16_ohm_m2": 28.8}, "ground_state": {"method": "r²SCAN", "program": "dft", "energy_above_hull_meV_per_atom": 93, "magnetic_order": "none"}, "notes_on_the_results": {"notes": ["The plasma frequency is 2.33 eV in the ab plane and 2.50 along c, with a root mean square of 2.39. On their own k-mesh, these sums have 0.72 states per eV and atom at the Fermi level.", "The resistivity times λ is 28.8 × 10⁻¹⁶ Ω m² in the ab plane and 26.4 along c, with a harmonic mean of 27.9."]}, "run_times": {"this_property": ["r²SCAN single point with band energies, 7 runs (10 atoms, 196 k-points): from 22 s (bands at 56 k-points) to 86 s (bands at 980 k-points) on 16 vCPUs (AMD EPYC), summing to 6.1 min.", "BoltzTraP2, band interpolation and Boltzmann transport, 4 runs (10 atoms, 7 bands): from 5 s (56 irreducible k-points) to 8 s (980 irreducible k-points) on 4 vCPUs (AMD EPYC), summing to 24 s.", "Together these used 1.7 vCPU-hours."]}}